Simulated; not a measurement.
{"formula": "Cs2MnP2Se6", "space_group": "P2_1/c", "property": "infrared spectrum", "method": {"name": "r²SCAN+rVV10, from the harmonic vibrations at Γ and the Born charges, with those charges from Berry phases, and with the electronic permittivity in PBEsol+U (U = 3.9 eV on Mn)", "program": "dft", "known_error": "In our tests of r²SCAN on 200 measured infrared and Raman lines of 41 crystals, half of the frequencies were within 1.6% and nine in ten within 7%, soft ones worst, but no intensity was compared with a measurement; none of those tests was on a magnet."}, "notes": ["By symmetry, the optical modes are 15Ag + 15Bg, seen in Raman spectra alone; and 17Au + 16Bu, seen in infrared spectra alone.", "Only a few kinds of bond are examined in naming a mode's motion, so it may also stretch others.", "The lines are at their harmonic, transverse frequencies. Stability away from Γ wasn't calculated. Intensities are areas, averaged over directions and for a mole of the formula as it's written. A relative one has the largest as 100, and is null where symmetry forbids the line. Brackets give the direction of the field that is absorbed. Only the main shares of the kinetic energy are given.", "The remaining notes are on the crystal's structure and ground state.", "Without a U, the gap in r²SCAN+rVV10 of a compound with moments on an open d shell can be several times too narrow.", "r²SCAN+rVV10 can choose the wrong magnetic order, or give one to a crystal that really has none."], "caution": "Some of these results are doubtful; see the notes after them.", "values": {"infrared_active_lines": 33, "strongest_line_cm-1": 471, "its_intensity_km_per_mol": 631, "total_intensity_km_per_mol": 1731, "highest_polar_longitudinal_frequency_cm-1": 491, "lines": [{"frequency_cm-1": 27, "symmetry": "Au (∥ b)", "relative_intensity": 0, "raman_active": false, "kinetic_energy": "Se 60%, Cs 23%", "motion": "shifts P₂Se₆ groups"}, {"frequency_cm-1": 28, "symmetry": "Au (∥ b)", "relative_intensity": 0, "raman_active": false, "kinetic_energy": "Se 78%", "motion": "shifts P₂Se₆ groups"}, {"frequency_cm-1": 31, "symmetry": "Ag", "relative_intensity": null, "raman_active": true, "kinetic_energy": "Cs 82%, Se 18%"}, {"frequency_cm-1": 38, "symmetry": "Au (∥ b)", "relative_intensity": 0, "raman_active": false, "kinetic_energy": "Cs 89%"}, {"frequency_cm-1": 39, "symmetry": "Bg", "relative_intensity": null, "raman_active": true, "kinetic_energy": "Cs 52%, Se 46%"}, {"frequency_cm-1": 41, "symmetry": "Bg", "relative_intensity": null, "raman_active": true, "kinetic_energy": "Cs 60%, Se 39%"}, {"frequency_cm-1": 42, "symmetry": "Ag", "relative_intensity": null, "raman_active": true, "kinetic_energy": "Se 64%, Cs 34%", "motion": "turns P₂Se₆ groups"}, {"frequency_cm-1": 47, "symmetry": "Bu (⊥ b)", "relative_intensity": 3, "raman_active": false, "kinetic_energy": "Cs 72%, Se 22%"}, {"frequency_cm-1": 48, "symmetry": "Ag", "relative_intensity": null, "raman_active": true, "kinetic_energy": "Cs 93%"}, {"frequency_cm-1": 50, "symmetry": "Bg", "relative_intensity": null, "raman_active": true, "kinetic_energy": "Cs 68%, Se 31%"}, {"frequency_cm-1": 51, "symmetry": "Bu (⊥ b)", "relative_intensity": 0, "raman_active": false, "kinetic_energy": "Se 66%, Mn 17%", "motion": "shifts P₂Se₆ groups"}, {"frequency_cm-1": 57, "symmetry": "Ag", "relative_intensity": null, "raman_active": true, "kinetic_energy": "Se 50%, Cs 49%"}, {"frequency_cm-1": 57, "symmetry": "Bu (⊥ b)", "relative_intensity": 5, "raman_active": false, "kinetic_energy": "Cs 56%, Se 35%"}, {"frequency_cm-1": 58, "symmetry": "Au (∥ b)", "relative_intensity": 0, "raman_active": false, "kinetic_energy": "Cs 71%, Se 26%"}, {"frequency_cm-1": 60, "symmetry": "Bg", "relative_intensity": null, "raman_active": true, "kinetic_energy": "Se 62%, Cs 37%", "motion": "turns P₂Se₆ groups"}, {"frequency_cm-1": 60, "symmetry": "Bu (⊥ b)", "relative_intensity": 0, "raman_active": false, "kinetic_energy": "Cs 85%"}, {"frequency_cm-1": 63, "symmetry": "Ag", "relative_intensity": null, "raman_active": true, "kinetic_energy": "Se 83%, Cs 15%", "motion": "turns P₂Se₆ groups"}, {"frequency_cm-1": 66, "symmetry": "Au (∥ b)", "relative_intensity": 5, "raman_active": false, "kinetic_energy": "Cs 63%, Se 28%"}, {"frequency_cm-1": 73, "symmetry": "Bg", "relative_intensity": null, "raman_active": true, "kinetic_energy": "Cs 68%, Se 32%"}, {"frequency_cm-1": 77, "symmetry": "Bg", "relative_intensity": null, "raman_active": true, "kinetic_energy": "Se 89%", "motion": "turns P₂Se₆ groups"}, {"frequency_cm-1": 78, "symmetry": "Bu (⊥ b)", "relative_intensity": 0, "raman_active": false, "kinetic_energy": "Se 91%", "motion": "bends P₂Se₆ groups"}, {"frequency_cm-1": 78, "symmetry": "Au (∥ b)", "relative_intensity": 1, "raman_active": false, "kinetic_energy": "Se 88%", "motion": "bends P₂Se₆ groups"}, {"frequency_cm-1": 81, "symmetry": "Ag", "relative_intensity": null, "raman_active": true, "kinetic_energy": "Se 80%, Cs 19%", "motion": "turns P₂Se₆ groups"}, {"frequency_cm-1": 82, "symmetry": "Bu (⊥ b)", "relative_intensity": 0, "raman_active": false, "kinetic_energy": "Se 73%, Mn 22%", "motion": "bends P₂Se₆ groups"}, {"frequency_cm-1": 82, "symmetry": "Au (∥ b)", "relative_intensity": 2, "raman_active": false, "kinetic_energy": "Se 62%, Mn 27%"}, {"frequency_cm-1": 90, "symmetry": "Au (∥ b)", "relative_intensity": 1, "raman_active": false, "kinetic_energy": "Se 61%, Mn 35%", "motion": "bends P₂Se₆ groups"}, {"frequency_cm-1": 93, "symmetry": "Bu (⊥ b)", "relative_intensity": 4, "raman_active": false, "kinetic_energy": "Se 62%, Mn 29%", "motion": "bends P₂Se₆ groups"}, {"frequency_cm-1": 107, "symmetry": "Ag", "relative_intensity": null, "raman_active": true, "kinetic_energy": "Se 98%", "motion": "bends P₂Se₆ groups"}, {"frequency_cm-1": 108, "symmetry": "Bg", "relative_intensity": null, "raman_active": true, "kinetic_energy": "Se 95%", "motion": "bends P₂Se₆ groups"}, {"frequency_cm-1": 110, "symmetry": "Au (∥ b)", "relative_intensity": 0, "raman_active": false, "kinetic_energy": "Se 59%, Mn 31%", "motion": "bends P₂Se₆ groups"}, {"frequency_cm-1": 111, "symmetry": "Bu (⊥ b)", "relative_intensity": 4, "raman_active": false, "kinetic_energy": "Se 57%, Mn 34%", "motion": "bends P₂Se₆ groups"}, {"frequency_cm-1": 114, "symmetry": "Bg", "relative_intensity": null, "raman_active": true, "kinetic_energy": "Se 97%", "motion": "bends P₂Se₆ groups"}, {"frequency_cm-1": 114, "symmetry": "Ag", "relative_intensity": null, "raman_active": true, "kinetic_energy": "Se 91%", "motion": "bends P₂Se₆ groups"}, {"frequency_cm-1": 118, "symmetry": "Au (∥ b)", "relative_intensity": 0, "raman_active": false, "kinetic_energy": "Se 51%, Mn 40%", "motion": "bends P₂Se₆ groups"}, {"frequency_cm-1": 118, "symmetry": "Bu (⊥ b)", "relative_intensity": 8, "raman_active": false, "kinetic_energy": "Se 51%, Mn 40%", "motion": "bends P₂Se₆ groups"}, {"frequency_cm-1": 132, "symmetry": "Ag", "relative_intensity": null, "raman_active": true, "kinetic_energy": "Se 97%", "motion": "bends P₂Se₆ groups"}, {"frequency_cm-1": 132, "symmetry": "Bg", "relative_intensity": null, "raman_active": true, "kinetic_energy": "Se 97%", "motion": "bends P₂Se₆ groups"}, {"frequency_cm-1": 137, "symmetry": "Au (∥ b)", "relative_intensity": 2, "raman_active": false, "kinetic_energy": "Se 73%, Mn 25%", "motion": "bends P₂Se₆ groups"}, {"frequency_cm-1": 139, "symmetry": "Bu (⊥ b)", "relative_intensity": 3, "raman_active": false, "kinetic_energy": "Se 72%, Mn 27%", "motion": "bends P₂Se₆ groups"}, {"frequency_cm-1": 148, "symmetry": "Bu (⊥ b)", "relative_intensity": 1, "raman_active": false, "kinetic_energy": "Se 78%, Mn 16%", "motion": "bends P₂Se₆ groups"}, {"frequency_cm-1": 150, "symmetry": "Au (∥ b)", "relative_intensity": 0, "raman_active": false, "kinetic_energy": "Se 78%, Mn 17%", "motion": "bends P₂Se₆ groups"}, {"frequency_cm-1": 151, "symmetry": "Ag", "relative_intensity": null, "raman_active": true, "kinetic_energy": "Se 89%", "motion": "bends P₂Se₆ groups"}, {"frequency_cm-1": 153, "symmetry": "Bg", "relative_intensity": null, "raman_active": true, "kinetic_energy": "Se 89%", "motion": "bends P₂Se₆ groups"}, {"frequency_cm-1": 167, "symmetry": "Au (∥ b)", "relative_intensity": 0, "raman_active": false, "kinetic_energy": "Mn 66%, Se 24%", "motion": "stretches Mn–Se"}, {"frequency_cm-1": 167, "symmetry": "Bu (⊥ b)", "relative_intensity": 52, "raman_active": false, "kinetic_energy": "Mn 70%, Se 23%", "motion": "stretches Mn–Se"}, {"frequency_cm-1": 167, "symmetry": "Bg", "relative_intensity": null, "raman_active": true, "kinetic_energy": "Se 90%", "motion": "bends P₂Se₆ groups"}, {"frequency_cm-1": 169, "symmetry": "Ag", "relative_intensity": null, "raman_active": true, "kinetic_energy": "Se 91%", "motion": "bends P₂Se₆ groups"}, {"frequency_cm-1": 181, "symmetry": "Au (∥ b)", "relative_intensity": 0, "raman_active": false, "kinetic_energy": "Se 66%, Mn 18%, P 16%", "motion": "bends P₂Se₆ groups"}, {"frequency_cm-1": 182, "symmetry": "Bu (⊥ b)", "relative_intensity": 2, "raman_active": false, "kinetic_energy": "Se 68%, P 17%", "motion": "bends P₂Se₆ groups"}, {"frequency_cm-1": 228, "symmetry": "Bg", "relative_intensity": null, "raman_active": true, "kinetic_energy": "Se 96%"}, {"frequency_cm-1": 228, "symmetry": "Ag", "relative_intensity": null, "raman_active": true, "kinetic_energy": "Se 96%"}, {"frequency_cm-1": 303, "symmetry": "Au (∥ b)", "relative_intensity": 3, "raman_active": false, "kinetic_energy": "P 56%, Se 42%", "motion": "stretches P–Se symmetrically"}, {"frequency_cm-1": 304, "symmetry": "Bu (⊥ b)", "relative_intensity": 13, "raman_active": false, "kinetic_energy": "P 56%, Se 41%", "motion": "stretches P–Se symmetrically"}, {"frequency_cm-1": 444, "symmetry": "Ag", "relative_intensity": null, "raman_active": true, "kinetic_energy": "P 84%, Se 16%", "motion": "stretches P–Se antisymmetrically"}, {"frequency_cm-1": 448, "symmetry": "Bg", "relative_intensity": null, "raman_active": true, "kinetic_energy": "P 83%, Se 17%", "motion": "stretches P–Se antisymmetrically"}, {"frequency_cm-1": 456, "symmetry": "Au (∥ b)", "relative_intensity": 33, "raman_active": false, "kinetic_energy": "P 79%, Se 21%", "motion": "stretches P–Se antisymmetrically"}, {"frequency_cm-1": 460, "symmetry": "Bu (⊥ b)", "relative_intensity": 26, "raman_active": false, "kinetic_energy": "P 78%, Se 21%", "motion": "stretches P–Se antisymmetrically"}, {"frequency_cm-1": 466, "symmetry": "Ag", "relative_intensity": null, "raman_active": true, "kinetic_energy": "P 86%", "motion": "stretches P–Se antisymmetrically"}, {"frequency_cm-1": 468, "symmetry": "Bg", "relative_intensity": null, "raman_active": true, "kinetic_energy": "P 87%", "motion": "stretches P–Se antisymmetrically"}, {"frequency_cm-1": 471, "symmetry": "Bu (⊥ b)", "relative_intensity": 100, "raman_active": false, "kinetic_energy": "P 81%, Se 18%", "motion": "stretches P–Se antisymmetrically"}, {"frequency_cm-1": 472, "symmetry": "Ag", "relative_intensity": null, "raman_active": true, "kinetic_energy": "P 95%"}, {"frequency_cm-1": 474, "symmetry": "Bg", "relative_intensity": null, "raman_active": true, "kinetic_energy": "P 94%", "motion": "stretches P–Se"}, {"frequency_cm-1": 479, "symmetry": "Au (∥ b)", "relative_intensity": 0, "raman_active": false, "kinetic_energy": "P 81%, Se 17%", "motion": "stretches P–Se antisymmetrically"}]}, "structure": {"cell": {"a": 6.405, "b": 12.955, "c": 9.927, "beta": 127.21}, "sites": [["Cs", "4e", 0.2776, 0.1707, 0.5237], ["Mn", "2a", 0, 0, 0], ["P", "4e", 0.3359, 0.5396, 0.3806], ["Se", "4e", 0.0197, 0.0742, 0.752], ["Se", "4e", 0.2259, 0.6692, 0.4668], ["Se", "4e", 0.4941, 0.08, 0.2465]], "relaxed_in": "r²SCAN+rVV10", "starting_structure": "a calculated one from the Materials Project"}, "ground_state": {"method": "r²SCAN+rVV10", "program": "dft", "energy_above_hull_meV_per_atom": 0, "magnetic_order": "antiferromagnetic"}, "notes_on_the_results": {"notes": ["HSE06 gave no electronic permittivity. One of its runs stopped before its end. So PBEsol stood in for HSE06, with a U of 3.9 eV on Mn. In our tests PBEsol+U's value was 8 to 34% above HSE06's in seven magnets, and 81% in one with a narrow gap, so it doesn't compare well with another crystal's in HSE06.", "The Born charges, as means over directions and each element's atoms, are 1.44 for Cs, 2.00 for Mn, 1.81 for P and −1.42 for Se. A line's dipole needn't follow from the mean Born charges, since their principal values run from 1.02 to 3.40 for Mn, from 0.69 to 3.19 for P and from −2.40 to −0.68 for Se."]}, "run_times": {"this_property": ["r²SCAN+rVV10 finite-difference Γ-point phonons with their ground state (44 atoms, 16 k-points, spin-polarised): 33 min on 16 vCPUs (AMD EPYC).", "r²SCAN+rVV10 single point with Berry-phase polarisation, 34 runs (44 atoms, 3×3×3 k-mesh, spin-polarised): 26 s to 3.4 min each on 16 vCPUs, summing to 60 min.", "HSE06 single point (44 atoms, 4 k-points, spin-polarised): 67 s on 16 vCPUs (AMD EPYC).", "HSE06 DFPT permittivity and Born charges with their ground state, unfinished (44 atoms, 4 k-points, spin-polarised): 10 h on 32 vCPUs (AMD EPYC).", "PBEsol+U single point, 2 runs (44 atoms, spin-polarised): 13 s (8 k-points) and 30 s (36 k-points) on 16 vCPUs (AMD EPYC).", "PBEsol+U single point with band energies, 2 runs (44 atoms, 36 k-points, spin-polarised): 52 s (bands at 29 k-points) and 92 s (bands at 34 k-points) on 16 vCPUs (AMD EPYC).", "PBEsol+U DFPT permittivity and Born charges with their ground state (44 atoms, 16 k-points, further k-points of its own for the field's response, spin-polarised): 2.8 min on 16 vCPUs (AMD EPYC).", "Together these used 347 vCPU-hours."]}}